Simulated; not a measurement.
{"formula": "CsAgF5", "space_group": "Immm", "property": "magnetic ground state among collinear orders", "method": {"name": "r²SCAN", "program": "dft", "known_error": "On insulators without a U in our tests, it told rightly whether a magnet has a net moment or is an antiferromagnet in 124 of 135, missed measured ordered moments by 0.4 μB on average, and gave an order to 9 of 22 that really have none. Its competing phases and elements may have used any of our builds. Put on one zero, their energies agreed within 0.13 meV per atom in nine of ten, but about one magnetic run in fifty ended in another state."}, "notes": ["The moments are spins alone, and a site's is that within a sphere whose radius is about 0.4 of its atom's shortest bond."], "caution": "Some of these results are doubtful; see the notes after them.", "structure": {"cell": {"a": 4.214, "b": 6.814, "c": 8.708}, "sites": [["Cs", "2a", 0, 0, 0], ["Ag", "2c", 0.5, 0.5, 0], ["F", "2d", 0.5, 0, 0.5], ["F", "8l", 0, 0.2014, 0.3478]], "relaxed_in": "r²SCAN", "starting_structure": "a calculated one from the Alexandria database"}, "values": {"magnetic_order": "antiferromagnetic", "kind_of_order_is_decided_in_this_method": true, "net_moment_μB_per_formula_unit": 0.0, "site_moments_μB": {"Ag": [0.11, -0.11]}, "list_of_orders": [{"order": "the ground state's order (spins opposed in all of the Ag–Ag pairs at 4.22 Å)", "energy_meV_per_magnetic_atom": -17.4}, {"order": "no moments", "energy_meV_per_magnetic_atom": 0}]}, "ground_state": {"method": "r²SCAN", "program": "dft", "energy_above_hull_meV_per_atom": 6}, "notes_on_the_results": {"notes": ["By their coarse meshes of k-points, the list's energies can be several meV off.", "The crystal's relaxation began in space group C2/m with 7 atoms in the primitive cell, and ended within 0.03 Å of the higher symmetry of space group Immm.", "Spins are opposed in all of the Ag–Ag pairs at 4.21 Å and in half at 5.92 Å. The spins form alternating (110) layers, 3.6 Å apart. The pairs that F bridges at over 140° are Ag–F–Ag at 4.21 Å (180°), all opposed.", "This is the lowest state found from six collinear starts. The list's distances and energies, per Ag, are from rougher runs with fewer k-points, on the structure relaxed from parallel spins. With the two compared states relaxed and with the full k-points, this state lies 3.6 meV per Ag below the state without moments.", "In r²SCAN, a gap as narrow as this crystal's is often half the real one, or less."]}}